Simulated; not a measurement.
{"formula": "Ca2MgPt4Ge3", "space_group": "P-4m2", "property": "electric field gradients and quadrupole couplings", "method": {"name": "r²SCAN", "program": "dft", "known_error": "These runs use's own PAW data, which differ from the ground state's."}, "notes": ["The gradients are for atoms at rest. Vzz is the tensor's principal value of largest size. A coupling is the size of eQVzz/h, for the isotope's tabulated quadrupole moment Q (Stone, IAEA, INDC(NDS)-0833, 2021). A site's number counts its element's sites in the structure's order.", "Spin–orbit coupling is left out, which can move the gradients at and beside Pt. In our tests it moved some heavy elements' by next to nothing, and Bi's in Bi₂Se₃ by over half."], "caution": "Some of these results are doubtful; see the notes after them.", "structure": {"cell": {"a": 4.182, "c": 10.791}, "sites": [["Ca", "2g", 0, 0.5, 0.2561], ["Mg", "1a", 0, 0, 0], ["Pt", "1c", 0.5, 0.5, 0.5], ["Pt", "1d", 0, 0, 0.5], ["Pt", "2g", 0, 0.5, 0.8569], ["Ge", "1b", 0.5, 0.5, 0], ["Ge", "2g", 0, 0.5, 0.6313]], "relaxed_in": "r²SCAN", "starting_structure": "a calculated one from the Alexandria database"}, "values": {"sites": {"Ca": {"Vzz_1e21_V_per_m2": 1.24, "asymmetry": 0.14, "isotope": "43Ca", "quadrupole_coupling_size_MHz": 1.22, "highest_NQR_line_MHz": 0.261}, "Mg": {"Vzz_1e21_V_per_m2": -0.07, "asymmetry": 0.0, "isotope": "25Mg", "quadrupole_coupling_size_MHz": 0.343, "highest_NQR_line_MHz": 0.103}, "Pt1": {"Vzz_1e21_V_per_m2": 4.41, "asymmetry": 0.0, "Vzz_axis": "along c"}, "Pt2": {"Vzz_1e21_V_per_m2": 2.81, "asymmetry": 0.0, "Vzz_axis": "along c"}, "Pt3": {"Vzz_1e21_V_per_m2": 24.8, "asymmetry": 0.11, "Vzz_axis": "at right angles to c"}, "Ge1": {"Vzz_1e21_V_per_m2": -0.39, "asymmetry": 0.0, "isotope": "73Ge", "quadrupole_coupling_size_MHz": 1.84, "highest_NQR_line_MHz": 0.307}, "Ge2": {"Vzz_1e21_V_per_m2": -4.58, "asymmetry": 0.23, "isotope": "73Ge", "quadrupole_coupling_size_MHz": 21.7, "highest_NQR_line_MHz": 3.6}}}, "ground_state": {"method": "r²SCAN", "program": "dft", "energy_above_hull_meV_per_atom": 23, "magnetic_order": "none"}, "notes_on_the_results": {"notes": ["At Pt1, a coarser mesh of k-points changes the gradient by 5%.", "At Pt2, a coarser mesh of k-points changes the gradient by 16%.", "By Löwdin's projections in the DFT code, Pt1's d orbitals hold 9.01 electrons, and dxy + dx²−y² − (dxz + dyz)/2 − dz² is −0.05, with z along the axis of Vzz; Pt2's d orbitals hold 9.00 electrons, and dxy + dx²−y² − (dxz + dyz)/2 − dz² is −0.04, with z along the axis of Vzz; Pt3's d orbitals hold 9.17 electrons, and dxy + dx²−y² − (dxz + dyz)/2 − dz² is −0.12, with z along the axis of Vzz. These counts move charge from anions to cations, so they compare only between sites with like neighbours, and to about 0.03 electron. A positive imbalance makes Vzz more positive, but uneven p orbitals, which aren't counted, often outweigh it.", "The gradient at Pt1, Pt2 and Pt3 is what is left of large parts that cancel.", "At Ca, Mg, Ge1 and Ge2, a coarser mesh of k-points may change the gradient by up to a quarter, or by 0.04 × 10²¹ V/m² where it is small.", "We haven't compared a gradient at Pt1, Pt2 and Pt3 with measurement, so the known error doesn't cover it."]}, "run_times": {"this_property": ["r²SCAN single point with electric field gradients (10 atoms, 2,000 k-points): 92 s on 4 vCPUs (Intel Xeon).", "r²SCAN single point with electric field gradients on a coarser k-mesh as a check (10 atoms, 968 k-points): 53 s on 4 vCPUs (Intel Xeon).", "r²SCAN single point (10 atoms, 432 k-points): 37 s on 4 vCPUs (AMD EPYC).", "Together these used 12 vCPU-minutes."]}}